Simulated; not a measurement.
{"formula": "ScNi2", "space_group": "Fd-3m", "property": "an error bar on a formation energy", "method": {"name": "BEEF-vdW's ensemble, starting from the crystal as relaxed in r²SCAN", "program": "VASP 6.6.1", "settings": {"compare": "elements"}, "run_in": "BEEF-vdW", "as_run": ["Energies in BEEF-vdW, by VASP. Each spread is one standard deviation over its ensemble of functionals, with the structures and densities held.", "The crystal was relaxed again in BEEF-vdW, without spin, as its ground state had no moments, and its volume grew by 4.4%."], "by_quantity": ["formation energy: BEEF-vdW, with its ensemble's spread"], "in_general": "The crystal, its elements and competing phases are relaxed in BEEF-vdW, which has an ensemble of variants (Wellendorff et al., 2012). All variants are GGAs with the same dispersion, so their spread misses shared errors. Of our 124 nonmagnetic compounds, 65% had a measured enthalpy within one spread. BEEF-vdW's formation enthalpies averaged 0.18 eV per atom too shallow for insulators, 0.12 for carbides, nitrides and borides, and about right for intermetallics. VASP gives the energies, their parts, forces and stresses, and ASE makes the ensemble's members from the parts. Our own scripts step the structures to their minima, take differences between phases, and work out the members' spread and shares."}, "notes": ["Energies in BEEF-vdW, by VASP. Each spread is one standard deviation over its ensemble of functionals, with the structures and densities held.", "It wasn't set against any competing phase."], "values": {"formation_energy_in_BEEF-vdW_in_eV_per_atom": -0.517, "spread_of_the_formation_energy_over_BEEF-vdW's_ensemble_in_eV_per_atom": 0.067}, "structure": {"origin_choice": 2, "cell": {"a": 6.848}, "sites": [["Sc", "8a", 0.125, 0.125, 0.125], ["Ni", "16d", 0.5, 0.5, 0.5]], "relaxed_in": "r²SCAN", "starting_structure": "a measured one from the Crystallography Open Database"}, "notes_on_the_results": {"notes": ["The crystal was relaxed again in BEEF-vdW, without spin, as its ground state had no moments, and its volume grew by 4.4%.", "Formation energy: −0.517 eV per atom, with a spread of 0.067, from hcp Sc (space group P6_3/mmc, ferromagnetic in BEEF-vdW, unlike the real metal) and ferromagnetic fcc Ni (space group Fm-3m)."], "on_the_method": {"uncertainty_of_the_calculation": {"formation energy": "0.07 eV per atom"}}}, "run_times": {"this_calculation": ["VASP, BEEF-vdW single point, 2 runs (6 atoms): 25 s (4×4×4 k-mesh, light settings) and 1.9 min (8×8×8 k-mesh) on 16 vCPUs.", "The learned potential PET-OMat, finite-difference Hessian to precondition DFT's relaxation (6 atoms): 16 s on 4 vCPUs (AMD EPYC).", "VASP, BEEF-vdW relaxation (6 atoms, 6×6×6 k-mesh, 4 steps): 1.9 min on 16 vCPUs (AMD EPYC).", "VASP, BEEF-vdW single point with its error ensemble, 3 runs: from 40 s (1 atom, 21×21×21 k-mesh, spin-polarised) to 95 s (2 atoms, 2,560 k-points, spin-polarised) on 16 vCPUs (AMD EPYC), summing to 3.2 min.", "Together these used 2.0 vCPU-hours."]}}